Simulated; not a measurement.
{"title": "H₂O adding across the Si–N back bond (to *NH) of (*N)₂(*NH)Si(OCH₃), on β-Si₃N₄(0001) with 6.0 NH₂ and 6.0 NH per nm²", "sort": "addition across a back bond", "process": "chemical etching, by neutral molecules or atoms in a vacuum, with no ions, light or solvent", "equation": "(*N)₂(*NH)Si(OCH₃) + H₂O(g) → (*N)₂Si(OCH₃)(OH)···*NH₂", "notation": "A star marks an atom that is bound to the rest of the solid, a dot a dangling bond, and (g) one molecule or atom in the gas.", "surface": "β-Si₃N₄(0001) with 6.0 NH₂ and 6.0 NH per nm². On the reacting Si atom, OCH₃ took the place of NH₂.", "molecules": ["H₂O, water"], "series": [{"series": "A molecule breaks one of a surface atom's bonds (the proton's relay: none; the surface: β-Si₃N₄(0001) with 6.0 NH₂ and 6.0 NH per nm²; the site: 1; the bond: to *NH (a back bond); the atom's end groups: (OCH₃); the atom's bonds to the solid: 3)", "what_changes": "the etchant", "here": "H₂O"}, {"series": "A molecule breaks one of a surface atom's bonds (the etchant: H₂O; the proton's relay: none; the surface: β-Si₃N₄(0001) with 6.0 NH₂ and 6.0 NH per nm²; the site: 1; the bond: to *NH (a back bond); the atom's bonds to the solid: 3)", "what_changes": "the atom's end groups", "here": "(OCH₃)"}, {"series": "A molecule breaks one of a surface atom's bonds (the etchant: H₂O; the proton's relay: none; the atom's end groups: (OCH₃); the atom's bonds to the solid: 3; the kind of bond: one to the solid)", "what_changes": "the surface and its site", "here": "β-Si₃N₄(0001) with 6.0 NH₂ and 6.0 NH per nm²; site 1; (*N)₂(*NH)Si(OCH₃); bond to *NH (a back bond)"}], "method": {"slab": "The slab was cut from the bulk crystal, with five atomic planes. Its lowest layers are held at the bulk's places, and their cut bonds are capped with H. Its top was annealed with the learned potential PET-MAD-S 1.6, and r²SCAN+rVV10 then chose among several forms. For this record DFT relaxed all but the 60 held atoms of the slab's 161 (Si₄₅CH₄₆N₆₈O), in a periodic cell of 13.16 by 13.16 Å at 120° (1.50 nm²) that is 25 Å high. The cell's sides and the held atoms' places were set beforehand, with our DFT code, another plane-wave PAW code.", "dft": "Plane-wave PAW DFT in VASP 6.6.1, with a cutoff of 500 eV, the Γ point alone, Gaussian smearing of 0.01 eV and a dipole correction. Each gas is one molecule in a box, at the same cutoff. The PAW datasets are VASP's C_GW_new, H_GW, N_GW_new, O_GW_new and Si, whose projectors are applied in real space on slabs. Structures were converged on r²SCAN+rVV10's own forces, to 0.03 eV/Å unless a doubt says otherwise, by our optimiser, in which a learned potential only chooses the next point. Each energy is then a single point from a fresh start, with its total moment held at a whole number. Where a closed shell on a slab had orbitals that polarise easily, or a narrow gap, a start with opposed moments was tried too, and a triplet if that won, if the gap was narrow or, in r²SCAN+rVV10, if one atom had filled and empty levels close together. A molecule with a small gap was tried at other total moments. Other methods began from r²SCAN+rVV10's moments, and on a slab kept an open shell's total. The lowest state is given, and that search can miss a lower one. The values in HSE06-D3(BJ), rev-vdW-DF2 and RPBE are such single points on r²SCAN+rVV10's structures, and not those methods' own minima or saddles. RPBE has no dispersion term, so can put a state that dispersion binds, as it does a large adsorbed molecule, far too high. Short launches in RPBE start each run, seed its spins, and print the charges of r²SCAN+rVV10's orbitals, which they then hold still. Their energies and forces, of which VASP can warn, aren't used. HSE06's exact exchange is on VASP's coarser grid (PRECFOCK = Fast), which by an estimate puts about 1% of such cases off by 0.02 to 0.05 eV, or over 10% of a small value.", "search": "Paths were searched with the potential PET-MAD (PET-MAD-S 1.6, learned from r²SCAN without spin), with D3(BJ) added. From 1 choice of reacting atoms it relaxed 176 poses with the bonds half made, tried to climb from 26 of them to saddles, and drove the bonds from 16 other starts, and found 33 paths, repeats included. 4 of the lowest paths were then tried in DFT. The record gives one that runs downhill from the gas if there is one, and otherwise the lowest, preferring those without side reactions. Each saddle has a negative curvature in DFT, and was followed down on both sides. A lower path, or another reaction altogether, may exist. Any barrier between the gas and the path's start wasn't searched for in DFT. Beside those counts, a second search from 37 new starts, with another learned potential, offered DFT one further path. The path that is given came from it. The lowest product was also sought by a second search, from new starts.", "clusters": "A value “on a cluster” is the slab's in HSE06-D3(BJ), plus the named method's less HSE06-D3(BJ)'s on H11N3O2Si2, which is cut from each structure around the reacting atoms, with H on its 8 cut bonds. A gas is its own cluster. Those runs are PySCF's, all-electron and scalar-relativistic (X2C), with density fitting and no counterpoise correction. The functionals are in x2c-TZVPPall with added diffuse functions, and the VV10 and rVV10 terms are evaluated on densities that were converged without them. CCSD(T) is on restricted Hartree–Fock orbitals in x2c-TZVPPall, with a frozen core, and without the empty natural orbitals that MP2 and HSE06 hardly fill. MP2 adds those orbitals and the step to x2c-QZVPPall with diffuse functions, without extrapolating. Whatever the cluster leaves out, such as most of a molecule's binding by dispersion, stays the hybrid's. As a test of the cut, the change from r²SCAN+rVV10 to HSE06-D3(BJ) in the barrier differs by 0.01 eV between cluster and slab, or 1% of that value. In six steps of deposition, ωB97M-V's values on a cluster lay a mean 0.07 eV (6%) from its values on the whole slab in our DFT code, mostly binding more, and 0.19 eV (25%) for one adsorption.", "zero_point_terms": "They are harmonic, from the vibrations of 10 atoms at and around the reacting bonds, with all the others held. DFT's are from central differences of 0.03 Å, which soften the turning of an X–H, so that a free H₂'s or HF's reads up to about 200i cm⁻¹. "}, "known_errors": ["Where 17 saddles from the same search were set against experiments, mostly for small molecules on silicon and metals, r²SCAN+rVV10's energy from the gas was off by 0.38 eV on average (70% of their mean size), and too low in 16. Against seven measured activation energies of eliminations from silanes, halodisilanes and germanes in the gas, r²SCAN+rVV10 with zero-point terms was off by 0.18 eV on average (8%), and missed our mark on the changes between like reactions (0.28 eV off, or about 100% of their mean size). On those molecules ωB97M-V (7%) and CCSD(T) (5%) met our marks. The highest step of one atom's removal didn't predict the measured activation energies of eight whole etches of Si and SiO₂, and missed our mark. Three of those, all by halogens or their atoms, had a stage for which no path to a stable product was found, and the other five were off by 0.8 eV on average (about 80%). These checks, and any counts of repeated searches, are from calculations in our DFT code, another code. The quickest 26 of 28 steps that were searched afresh in both codes had the same sort of outcome, though in one a search found only a part of the path. Their r²SCAN+rVV10 barriers and other energies differed by a mean 0.018 eV (under 2%), and by at most 0.05 eV but for two reaction energies (0.13 and 0.28 eV), whose searches probably found different products. The other 2 weren't compared.", "In a random 44 steps with a whole barrier, a harder search from another seed moved that by a mean 0.04 eV (3%), and lowered no highest saddle by over 0.05 eV, but in two it found only a barrier 0.3 or 0.5 eV (5 or 48%) higher. Of eight with a partial or stray path, it lowered one by 1.05 eV (75% of those barriers' mean). Of 11 with no barrier, it gave a saddle in one. ", "Energies are electronic ones, extrapolated to no smearing, with no zero-point, thermal or entropy terms and no spin–orbit coupling. They hold for this slab and coverage, and the slab's size wasn't varied for this case."], "doubts": ["The crystal's own narrow channels run straight through the slab, to its held back."], "reacting_bonds": {"mechanism_searched": "The reacting Si atom gains OH, and its N gains H. The learned potential found no product in which those two stay apart, so they may keep a dative bond (···).", "site_and_mechanism": "directly", "bonds_to_form": ["Si85–O162", "N99–H163"], "bonds_to_break": ["O162–H163"], "bonds_free_to_break_or_stay": ["Si85–N99"]}, "outcome": "One saddle was found on the path.", "values": [{"quantity": "barrier", "definition": "The energy of the saddle less that of the adsorbed complex. The path itself starts 0.19 eV above the latter, and no barrier between those two was calculated.", "eV": {"r²SCAN+rVV10": 1.93, "CCSD(T) on a cluster": 2.12, "HSE06-D3(BJ)": 2.0, "rev-vdW-DF2": 1.86, "RPBE": 2.26, "ωB97M-V on a cluster": 2.05}, "agreement": "The slab's 3 methods with dispersion span 0.14 eV, or 7% of r²SCAN+rVV10's value.", "zero_point_term_to_add_eV": {"r²SCAN+rVV10": -0.08}}, {"quantity": "saddle's energy from the gas", "definition": "The energy of the saddle less that of the reactants apart. It's negative where the saddle lies below the gas's level.", "eV": {"r²SCAN+rVV10": 1.4, "CCSD(T) on a cluster": 1.67, "HSE06-D3(BJ)": 1.52, "rev-vdW-DF2": 1.38, "RPBE": 2.14, "ωB97M-V on a cluster": 1.59}, "agreement": "The slab's 3 methods with dispersion agree on the sign, and span 0.14 eV, or 10% of r²SCAN+rVV10's value. RPBE, without dispersion, has the same sign as r²SCAN+rVV10.", "zero_point_term_to_add_eV": {"r²SCAN+rVV10": 0.0}}, {"quantity": "reverse barrier", "definition": "The energy of the saddle less that of the path's end.", "eV": {"r²SCAN+rVV10": 0.58, "CCSD(T) on a cluster": 0.75, "HSE06-D3(BJ)": 0.6, "rev-vdW-DF2": 0.57, "RPBE": 0.58, "ωB97M-V on a cluster": 0.7}, "agreement": "The slab's 3 methods with dispersion span 0.03 eV, or 5% of r²SCAN+rVV10's value.", "zero_point_term_to_add_eV": {"r²SCAN+rVV10": -0.16}}, {"quantity": "adsorption energy", "definition": "The energy of the adsorbed complex less that of the reactants apart. It's negative where the gas binds, before it reacts. Only places near the reacting sites were searched.", "eV": {"r²SCAN+rVV10": -0.53, "CCSD(T) on a cluster": -0.45, "HSE06-D3(BJ)": -0.48, "rev-vdW-DF2": -0.48, "RPBE": -0.13, "ωB97M-V on a cluster": -0.47}, "agreement": "The slab's 3 methods with dispersion agree on the sign, and span 0.05 eV, or 9% of r²SCAN+rVV10's value. RPBE, without dispersion, has the same sign as r²SCAN+rVV10.", "zero_point_term_to_add_eV": {"r²SCAN+rVV10": 0.08}}, {"quantity": "reaction energy", "definition": "The energy of the path's end less that of the reactants apart. It's negative where the step releases energy. The product is the minimum in which this path ends, and may not be the lowest.", "eV": {"r²SCAN+rVV10": 0.82, "CCSD(T) on a cluster": 0.92, "HSE06-D3(BJ)": 0.92, "rev-vdW-DF2": 0.81, "RPBE": 1.56, "ωB97M-V on a cluster": 0.89}, "agreement": "The slab's 3 methods with dispersion agree on the sign, and span 0.11 eV, or 13% of r²SCAN+rVV10's value. RPBE, without dispersion, has the same sign as r²SCAN+rVV10.", "zero_point_term_to_add_eV": {"r²SCAN+rVV10": 0.16}}], "rate_constants": {"about": "log₁₀ of rates in s⁻¹ over one saddle at one site, by harmonic transition-state theory. Each takes its method's energies, and r²SCAN+rVV10's quantum vibrations of the atoms that the zero-point terms cover, with those under 50 cm⁻¹ raised to that. The spread is that of the methods with dispersion. It isn't the whole error, since tunnelling, other paths, anharmonic motion and the other atoms' entropy are left out. None is given where a barrier is too low for the theory, or from a molecule that the method binds by under 3kT. They haven't been checked against measurements, and aren't rates of growth or etching.", "tables": [{"of": "From the gas over the saddle. It's for a free site and an ideal gas at 1 Torr, and holds while adsorbed molecules mostly desorb again. None is given where they would mostly fill the site.", "rates": [{"celsius": 25, "log10_per_second": {"r²SCAN+rVV10": -21.5, "CCSD(T) on a cluster": -26.1, "HSE06-D3(BJ)": -23.6, "rev-vdW-DF2": -21.2, "RPBE": -34.0, "ωB97M-V on a cluster": -24.7}, "spread_in_decades": 4.9}, {"celsius": 250, "log10_per_second": {"r²SCAN+rVV10": -11.6, "CCSD(T) on a cluster": -14.3, "HSE06-D3(BJ)": -12.8, "rev-vdW-DF2": -11.5, "RPBE": -18.8, "ωB97M-V on a cluster": -13.5}, "spread_in_decades": 2.8}, {"celsius": 600, "log10_per_second": {"r²SCAN+rVV10": -6.3, "CCSD(T) on a cluster": -7.9, "HSE06-D3(BJ)": -7.0, "rev-vdW-DF2": -6.2, "RPBE": -10.6, "ωB97M-V on a cluster": -7.4}, "spread_in_decades": 1.7}]}, {"of": "From the adsorbed complex over the saddle. The molecule can desorb instead, so this doesn't rank gases by how readily they react.", "rates": [{"celsius": 25, "log10_per_second": {"r²SCAN+rVV10": -19.4, "CCSD(T) on a cluster": -22.7, "HSE06-D3(BJ)": -20.6, "rev-vdW-DF2": -18.3, "RPBE": null, "ωB97M-V on a cluster": -21.5}, "spread_in_decades": 4.4}, {"celsius": 250, "log10_per_second": {"r²SCAN+rVV10": -6.2, "CCSD(T) on a cluster": -8.1, "HSE06-D3(BJ)": -6.9, "rev-vdW-DF2": -5.6, "RPBE": null, "ωB97M-V on a cluster": -7.4}, "spread_in_decades": 2.5}, {"celsius": 600, "log10_per_second": {"r²SCAN+rVV10": 0.8, "CCSD(T) on a cluster": -0.3, "HSE06-D3(BJ)": 0.4, "rev-vdW-DF2": 1.2, "RPBE": null, "ωB97M-V on a cluster": 0.1}, "spread_in_decades": 1.5}]}, {"of": "Backwards from the path's end over the saddle.", "rates": [{"celsius": 25, "log10_per_second": {"r²SCAN+rVV10": 5.8, "CCSD(T) on a cluster": 2.9, "HSE06-D3(BJ)": 5.4, "rev-vdW-DF2": 6.0, "RPBE": 5.8, "ωB97M-V on a cluster": 3.7}, "spread_in_decades": 3.1}, {"celsius": 250, "log10_per_second": {"r²SCAN+rVV10": 9.0, "CCSD(T) on a cluster": 7.4, "HSE06-D3(BJ)": 8.8, "rev-vdW-DF2": 9.1, "RPBE": 9.1, "ωB97M-V on a cluster": 7.9}, "spread_in_decades": 1.7}, {"celsius": 600, "log10_per_second": {"r²SCAN+rVV10": 10.8, "CCSD(T) on a cluster": 9.9, "HSE06-D3(BJ)": 10.7, "rev-vdW-DF2": 10.9, "RPBE": 10.9, "ωB97M-V on a cluster": 10.1}, "spread_in_decades": 1.0}]}]}, "notes": ["A separate search over sites and conformers found no product of this equation alone that lies more than 0.05 eV below this path's."], "states": {"about": "All of these are r²SCAN+rVV10's, unless a key names another method. An atom's number is its place in the cell, and a bonded neighbour is any atom within about 1.3 times the sum of the covalent radii, which at a saddle can be a mere contact. Energies count from the surface before the step, with any arriving gas far away. An imaginary wavenumber is from DFT's curvature along a direction that the optimiser's model gave, so its size is roughly a lower limit. Stiff vibrations are the harmonic ones above 1300 cm⁻¹, of the atoms around the reacting bonds alone. A slab's gap and edges are those of the whole thin slab at its k-points, surface states and underside included, so they aren't the material's own. Where a molecule has no bound empty level, its LUMO is a state of its box. The dipole is the whole cell's, and is positive where its positive end is on top. Bader's charges are from VASP's smooth valence density, in basins that critic2 found, and in tests lay up to 0.23 e from those of our DFT code (about 6% of Si's, and 10% of H's). ", "in_order": [{"state": "the surface before the step", "is": "a minimum", "lengths_Å": {"Si85–N99": 1.71}, "stiff_vibrations_per_cm": [3360], "bonded_neighbours_Å": {"Si85": "O157 1.65, N99 1.71, N94 1.72, N79 1.73", "N99": "H132 1.02, Si85 1.71, Si72 1.72"}, "bader_charges_e": {"Si85": 3.13, "N99": -2.01}, "gap_eV": {"r²SCAN+rVV10": 3.76, "HSE06-D3(BJ)": 4.23}, "band_edges_from_the_vacuum_eV": {"r²SCAN+rVV10": {"highest_filled": -4.3, "lowest_empty": -0.53}, "HSE06-D3(BJ)": {"highest_filled": -4.88, "lowest_empty": -0.65}}, "dipole_e_Å": 0.71, "angles_deg": {"Si85–N99–Si72": 127}}, {"state": "the arriving gas", "is": "a molecule of H₂O", "lengths_Å": {"O162–H163": 0.96}, "stiff_vibrations_per_cm": [1629, 3778, 3882], "bonded_neighbours_Å": {"O162": "H163 0.96, H164 0.96", "H163": "O162 0.96"}, "bader_charges_e": {"O162": -1.25, "H163": 0.62}, "homo_lumo_gap_eV": {"r²SCAN+rVV10": 7.19, "HSE06-D3(BJ)": 7.95}}, {"state": "the adsorbed complex", "is": "a minimum off the path, the lowest that was found with the gas whole, which may lie at another site", "energy_eV": -0.53, "lengths_Å": {"O162–H163": 0.98, "H163–O157": 1.85, "O162–H145": 2.15}, "stiff_vibrations_per_cm": [1635, 3337, 3465, 3835], "bonded_neighbours_Å": {"H145": "N139 1.02", "O157": "C158 1.42, Si85 1.67", "O162": "H164 0.96, H163 0.98", "H163": "O162 0.98"}, "bader_charges_e": {"H145": 0.47, "O157": -1.4, "O162": -1.29, "H163": 0.66, "sum over the atoms from the gas": -0.02}, "gap_eV": {"r²SCAN+rVV10": 3.76, "HSE06-D3(BJ)": 4.17}, "dipole_e_Å": 0.71}, {"state": "the path's start", "is": "a minimum", "energy_eV": -0.34, "lengths_Å": {"Si85–O162": 3.81, "N99–H163": 3.08, "O162–H163": 0.97, "Si85–N99": 1.7}}, {"state": "the saddle", "is": "a saddle", "energy_eV": 1.4, "lengths_Å": {"Si85–O162": 1.95, "N99–H163": 1.27, "O162–H163": 1.18, "Si85–N99": 1.85}, "angles_deg": {"H163–O162–Si85": 73, "N99–Si85–O162": 73, "O162–H163–N99": 136, "Si85–N99–H163": 76}, "imaginary_wavenumber_per_cm": 930, "stiff_vibrations_per_cm": [1510, 1850, 3214, 3337], "bonded_neighbours_Å": {"Si85": "O157 1.71, O162 1.95, N94 1.77, N79 1.79, N99 1.85", "N99": "H132 1.02, H163 1.27, Si72 1.73, Si85 1.85", "O162": "H164 0.99, H163 1.18, Si85 1.95", "H163": "O162 1.18, N99 1.27"}, "bader_charges_e": {"Si85": 3.13, "N99": -1.93, "O162": -1.41, "H163": 0.58, "sum over the atoms from the gas": -0.19}, "gap_eV": {"r²SCAN+rVV10": 3.83, "HSE06-D3(BJ)": 4.29}, "dipole_e_Å": 0.62}, {"state": "the path's end", "is": "a minimum", "energy_eV": 0.82, "lengths_Å": {"Si85–O162": 1.73, "N99–H163": 1.03, "O162–H163": 2.04, "Si85–N99": 1.89}, "stiff_vibrations_per_cm": [1647, 3175, 3191, 3469], "bonded_neighbours_Å": {"Si85": "O157 1.73, O162 1.73, N79 1.81, N94 1.84, N99 1.89", "N99": "H132 1.03, H163 1.03, Si72 1.78, Si85 1.89", "O162": "H164 0.97, Si85 1.73", "H163": "N99 1.03"}, "bader_charges_e": {"Si85": 3.14, "N99": -1.82, "O162": -1.49, "H163": 0.51, "sum over the atoms from the gas": -0.33}, "gap_eV": {"r²SCAN+rVV10": 3.8, "HSE06-D3(BJ)": 4.29}, "dipole_e_Å": 0.63}]}, "structures": {"about": "Positions in Å of the reacting groups and the atoms that hold them, with the vacuum along +z. The minima and saddles are r²SCAN+rVV10's. The slab is periodic in its plane, so two bonded atoms may be printed a cell apart.", "the path's start": "Si72 -1.15 2.39 11.57; N79 1.98 1.40 11.55; Si85 1.56 2.24 12.99; N94 2.20 3.83 13.16; N99 -0.13 2.37 12.95; H132 -0.53 2.94 13.70; O157 2.12 1.41 14.33; O162 0.26 0.06 15.83; H163 0.84 0.45 15.16; H164 0.25 -0.87 15.53", "the saddle": "Si72 -1.18 2.44 11.53; N79 1.93 1.35 11.63; Si85 1.58 2.10 13.21; N94 2.17 3.77 13.11; N99 -0.20 2.52 12.95; H132 -0.54 3.23 13.60; O157 2.63 1.84 14.53; O162 0.55 0.66 14.00; H163 -0.22 1.35 13.45; H164 0.94 -0.16 13.61", "the path's end": "Si72 -1.22 2.45 11.51; N79 1.91 1.35 11.62; Si85 1.45 2.00 13.25; N94 2.10 3.71 13.11; N99 -0.31 2.65 13.03; H132 -0.43 3.61 13.38; O157 2.59 1.80 14.54; O162 0.53 0.66 13.85; H163 -0.89 2.12 13.70; H164 1.08 -0.13 13.77"}, "run_times": ["relaxations with the learned potential PET-MAD and D3(BJ) (161 atoms): 181 s on 8 vCPUs (AMD EPYC).", "search for the lowest product with the learned potential PET-MAD and D3(BJ), 2 runs (164 atoms): 555 to 816 s each on 16 vCPUs (AMD EPYC).", "search for the step's paths with the learned potential PET-MAD and D3(BJ) (164 atoms): 6,238 s on 16 vCPUs (AMD EPYC).", "starts for a second search with the learned potential PET-MAD and D3(BJ) (164 atoms): 597 s on 8 vCPUs (AMD EPYC).", "searches for saddles and their ends with a learned potential, and not DFT (164 atoms): 149 s on one shared H100.", "single points on a second search's paths with the learned potential PET-MAD and D3(BJ) (164 atoms): 125 s on 4 vCPUs (AMD EPYC).", "first guesses at the step's saddles with the learned potential PET-MAD and D3(BJ) (164 atoms): 674 s on 16 vCPUs (AMD EPYC).", "relaxations with a learned potential, and not DFT (164 atoms): 46 s on one shared H100.", "checks of the proposed structures with the learned potential PET-MAD and D3(BJ) (164 atoms): 35 s on 8 vCPUs (AMD EPYC).", "single points of a molecule or a capped cluster in HSE06-D3(BJ), ωB97M-V, r²SCAN+rVV10, in a triple-zeta basis, in PySCF, 5 runs (3 to 18 atoms): 12 to 160 s each on 8 vCPUs (AMD EPYC, Intel Xeon).", "CCSD(T) of a molecule or a capped cluster in a triple-zeta basis, with MP2 in a quadruple-zeta one, in PySCF, 2 runs (3 to 15 atoms): 6 to 400 s each on 8 vCPUs (AMD EPYC).", "CCSD(T) of a molecule or a capped cluster in a triple-zeta basis, with MP2 in a quadruple-zeta one, in PySCF, 3 runs (18 atoms): 291 to 465 s each on 16 vCPUs (AMD EPYC)."]}